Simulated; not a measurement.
{"formula": "CsK2Yb(PO4)2", "space_group": "P-3m1", "property": "band gap", "method": {"name": "HSE06, without phonons or spin–orbit coupling", "program": "dft", "known_error": "We have no test on such magnets, and in our tests on 44 magnetic insulators of 3d metals HSE06 missed the measured gap by 0.7 eV on average."}, "notes": ["Spin–orbit coupling, which is left out, splits a partly filled f shell, and may change this gap markedly.", "The remaining notes are on the crystal's structure and ground state.", "r²SCAN binds trivalent Yb too weakly, by about 0.6 eV for each Yb atom beyond its usual error, and divalent YbCl₂ by 0.4, in our tests against measurement. It also puts Yb's filled 4f levels too high, which narrows the gap of a compound of divalent Yb or closes it.", "r²SCAN can choose the wrong magnetic order, or give one to a crystal that really has none."], "caution": "The crystal's structure or ground state is in some doubt; see the notes after the results.", "values": {"band_gap_eV": 4.4, "gap_type": "direct", "valence_top_at": "A", "conduction_bottom_at": "A", "least_direct_gap_eV": 4.4, "band_gap_with_spin_orbit_eV": null}, "structure": {"cell": {"a": 5.64, "c": 7.903}, "sites": [["Cs", "1a", 0, 0, 0], ["K", "2d", "1/3", "2/3", 0.2579], ["Yb", "1b", 0, 0, 0.5], ["P", "2d", "1/3", "2/3", 0.7296], ["O", "2d", "1/3", "2/3", 0.9209], ["O", "6i", 0.1845, 0.8155, 0.6607]], "relaxed_in": "r²SCAN", "starting_structure": "a measured one from the Crystallography Open Database"}, "ground_state": {"method": "r²SCAN", "program": "dft", "energy_above_hull_meV_per_atom": 0, "band_gap_eV": 0.91, "band_gap_with_spin_orbit_eV": 0.75, "magnetic_order": "ferromagnetic", "kind_of_order_is_decided_in_this_method": false}, "notes_on_the_results": {"notes": ["Both edges belong to the minority spin.", "HSE06 with spin–orbit coupling isn't set up here for magnets. The change that the coupling makes in r²SCAN would leave a gap of 4.24 eV, but what it does to this partly filled shell there needn't hold in HSE06.", "The remaining notes are on the crystal's structure and ground state.", "The magnetic order is undecided, since the lowest states are too close to rank with confidence.", "The gap depends on the order: in r²SCAN and on the same k-points, another state, with opposed spins and no net moment, has a gap that is 0.07 eV wider."]}, "run_times": {"this_property": ["HSE06 single point with band energies (14 atoms, 36 k-points, bands at 4 k-points, spin-polarised): 3.3 min on 16 vCPUs (Intel Xeon)."]}}